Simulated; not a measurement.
{"material": "amorphous Si₆₃La₃₇ oxynitride with 60% N", "nominal_atomic_percent": {"La": 15.44, "N": 34.96, "O": 23.31, "Si": 26.29}, "how_its_cells_were_made": "The learned potential PET-MAD-S 1.6 cooled 6 melts of about 103 atoms (starting temperature 3800 to 4300 K) at 83 to 94 K/ps, with its pressure corrected to DFT's, to 45% of their starting temperature, and then to 300 K in a few ps. VASP, in r²SCAN+rVV10 without spin, then relaxed each glass's atoms and volume at 0 K. Springs kept the hot anions from pairing. So fast a quench leaves more disorder than a real glass has, and the composition may really crystallise or unmix.", "cell": "Number 2 of 6. One cell's values scatter about the glass's.", "atoms_in_the_cell": {"La": 16, "N": 36, "O": 24, "Si": 27}, "structure": {"method": "A learned potential's quench, last relaxed in r²SCAN+rVV10 by our DFT code.", "cubic_cell_side_angstrom": 11.187, "positions_angstrom": {"La": [[5.04, 7.89, 5.5], [7.6, 7.78, 1.76], [1.31, 7.9, 5.55], [0.05, 8.24, 11.12], [6.75, 4.1, 4.11], [3.37, 6.63, 1.57], [10.89, 0.36, 5.64], [4.41, 0.56, 4.81], [2.27, 1.42, 10.26], [7.1, 2.38, 9.69], [7.72, 0.52, 3.39], [1.55, 5.84, 8.57], [4.0, 9.35, 10.1], [1.97, 10.89, 2.13], [9.56, 4.83, 0.92], [7.78, 9.91, 7.75]], "N": [[10.08, 9.21, 6.2], [9.02, 4.57, 5.38], [9.87, 7.03, 1.61], [5.26, 4.91, 8.67], [8.81, 10.0, 1.22], [7.63, 8.06, 5.95], [6.26, 5.74, 6.17], [3.51, 9.87, 3.4], [5.36, 7.7, 2.97], [1.25, 6.81, 3.32], [0.36, 5.51, 6.01], [2.37, 4.25, 3.8], [6.39, 7.51, 8.28], [8.05, 6.63, 10.55], [3.77, 2.71, 8.89], [6.91, 9.31, 10.34], [3.93, 0.11, 0.34], [10.35, 3.7, 7.74], [10.63, 4.66, 3.43], [7.09, 4.42, 1.89], [8.6, 5.87, 7.82], [11.07, 2.67, 5.29], [3.17, 5.0, 10.64], [10.01, 7.22, 4.37], [0.84, 3.7, 10.09], [10.21, 0.3, 3.37], [5.43, 3.27, 10.99], [5.87, 1.74, 2.14], [9.39, 8.35, 8.86], [0.86, 7.95, 7.93], [2.26, 2.75, 1.14], [0.14, 9.12, 2.46], [1.16, 5.24, 1.3], [4.44, 3.63, 6.16], [7.32, 3.36, 7.21], [2.05, 3.76, 6.77]], "O": [[2.61, 10.68, 8.77], [8.72, 9.28, 3.69], [3.23, 6.18, 5.63], [5.9, 10.2, 1.84], [4.46, 3.9, 2.39], [0.28, 10.73, 10.83], [5.98, 10.02, 4.35], [10.97, 1.54, 9.2], [8.68, 2.67, 3.56], [1.75, 10.33, 6.11], [6.51, 0.87, 7.82], [10.73, 10.47, 8.23], [6.48, 1.75, 5.18], [3.63, 7.22, 8.45], [2.45, 8.35, 0.3], [8.88, 0.05, 9.92], [8.57, 0.79, 6.33], [5.33, 7.12, 10.47], [9.22, 3.29, 10.16], [2.98, 1.62, 3.41], [3.09, 1.18, 6.81], [4.24, 9.94, 6.75], [6.81, 0.53, 0.05], [10.59, 6.12, 9.9]], "Si": [[5.01, 6.58, 8.89], [7.91, 10.46, 11.09], [9.91, 3.35, 4.31], [0.36, 3.83, 6.42], [2.96, 4.58, 5.45], [10.64, 8.83, 7.79], [9.92, 10.06, 2.57], [8.85, 4.34, 7.11], [9.06, 8.43, 5.11], [1.83, 4.16, 0.21], [3.01, 3.06, 2.64], [10.52, 0.05, 9.64], [4.34, 3.99, 9.91], [9.2, 6.69, 9.27], [6.89, 7.68, 9.97], [5.75, 4.41, 7.07], [5.09, 9.38, 3.05], [3.36, 2.75, 7.28], [7.24, 1.68, 6.61], [10.3, 5.65, 4.89], [7.36, 6.75, 7.01], [10.64, 3.16, 9.36], [1.08, 5.15, 3.0], [2.88, 10.71, 7.19], [5.8, 3.37, 1.45], [10.93, 7.5, 2.85], [5.42, 0.47, 1.08]]}}, "density": {"method": "The volume that VASP's r²SCAN+rVV10 gave after the learned potential's quench.", "known_error": "It was 4% from the measured density (root mean square) in 45 oxide glasses and dense films.", "g_per_cm3": 4.59}, "thermal_conductivity": {"method": "Calculated by the harmonic theory of Allen and Feldman, in r²SCAN+rVV10 without spin, by our plane-wave PAW DFT code. That relaxed the cell's atoms again at its volume, to 0.003 eV/Å, and found its force constants by perturbation theory, at 500 eV and Γ. They were interpolated to 4×4×4 wavevectors, with the long-ranged forces of the Born charges. A mode's diffusivity sums its couplings to the others by the heat flux, and we gave that sum's delta function a Gaussian's standard deviation of 1.3 meV, which is four spacings of the lower half of the modes. The modes have Bose–Einstein statistics, and the structure is frozen at every temperature. Anharmonicity, the long free paths of sound waves, any electrons' heat and a film's interfaces are left out.", "known_error": "It usually reads low, and it failed its check on films. For about 55 bulk oxide glasses at room temperature, it gave a median 0.8 of the measured value, and 0.65 to 1.1 for eight in ten. About a quarter of those were measured as diffusivities, which we multiplied by our own heat capacities. For 19 oxide and nitride films the median was 0.8 too, but that range was 0.5 to 1.6, and it predicted the changes between one laboratory's films no better than assuming none. In–Zn and In–Ga–Zn oxides read 0.45 to 0.75, and no oxide of Hf or Zr could be checked. Other temperatures are nearly unchecked, and the cold values can be much lower still, as Si₃N₄'s was at 100 K.", "at_300_k_w_per_m_k": 0.72, "along_x_y_and_z_at_300_k_w_per_m_k": [0.681, 0.728, 0.751], "by_temperature_w_per_m_k": {"100 K": 0.323, "150 K": 0.469, "200 K": 0.578, "250 K": 0.659, "300 K": 0.72, "400 K": 0.801, "500 K": 0.849, "600 K": 0.88}}, "dielectric_response": {"method": "Perturbation theory in r²SCAN+rVV10 by our DFT code, on a shifted 2×2×2 mesh, with the ions' part from the harmonic modes at Γ. One soft mode can dominate that part in a cell.", "known_error": "These weren't themselves checked against measurements. In 356 oxide cells both constants were a median 2% above those of a method in VASP, whose static constant erred by about 25% against measured oxides. That one was 1.6 to 1.8 times too high for five of nine films with much La or Zr, and only 0.4 to 0.6 of the four highest measured constants, those of Nb₂O₅, SrTa₂O₆, LaLuO₃ and a bismuth borate.", "electronic_dielectric_constant": 4.33, "static_dielectric_constant": 16.5, "mean_born_charges_e": {"La": 4.04, "N": -2.67, "O": -2.25, "Si": 3.17}}, "run_times": ["r²SCAN+rVV10 relaxation, perturbation theory with a field and Allen–Feldman sums in our DFT code (103 atoms): 530 s on 16 vCPUs (AMD EPYC)."]}